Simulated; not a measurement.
{"formula": "Mg4Rh7As6", "space_group": "Im-3m", "property": "Bader charges", "method": {"name": "r²SCAN, with Bader's analysis of the density", "program": "our DFT code", "known_error": "In our tests on over 100 crystals, our DFT code's and VASP's mean charges of an element differed by 0.01 e in the median, and by about 0.3 e at most, in perchlorates, where our DFT code's match a calculation with all the electrons."}, "notes": ["Sites are numbered by element in the order of the structure's list, and are given only where an element's atoms differ by 0.05 e or more.", "A Bader charge is not an oxidation state: in a salt it's usually smaller, and in an alloy it also counts how the atoms share the space.", "Our own script averages the atoms' charges, and gives any maximum of the density on a bond between two like atoms of a non-metal or metalloid to those atoms.", "Electrons between the atoms, as in an electride, count as an atom's unless the density has a maximum there."], "values": {"mean_charges_e": {"Mg": 1.65, "Rh": -0.58, "As": -0.43}, "charges_of_unlike_sites_e": {"Rh1": -0.17, "Rh2": -0.65}, "mean_basin_volumes_Å3": {"Mg": 5.7, "Rh": 18.2, "As": 19.0}}, "structure": {"cell": {"a": 8.085}, "sites": [["Mg", "8c", 0.25, 0.25, 0.25], ["Rh", "2a", 0, 0, 0], ["Rh", "12d", 0.25, 0, 0.5], ["As", "12e", 0.3148, 0, 0]], "relaxed_in": "r²SCAN", "starting_structure": "a measured one from the Crystallography Open Database"}, "ground_state": {"method": "r²SCAN", "program": "our DFT code", "energy_above_hull_meV_per_atom": 0, "magnetic_order": "none"}, "run_times": {"this_property": ["Our DFT code, r²SCAN single point with Bader charges (17 atoms, 7×7×7 k-mesh): 28 s on 4 vCPUs (AMD EPYC)."]}}